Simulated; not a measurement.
{"formula": "C10H12N2O2", "space_group": "P-1", "property": "Bader charges", "method": {"name": "r²SCAN+rVV10, with Bader's analysis of the density", "program": "our DFT code", "known_error": "In our tests on over 100 crystals, our DFT code's and VASP's mean charges of an element differed by 0.01 e in the median, and by about 0.3 e at most, in perchlorates, where our DFT code's match a calculation with all the electrons."}, "notes": ["Sites are numbered by element in the order of the structure's list, and are given only where an element's atoms differ by 0.05 e or more.", "A Bader charge is not an oxidation state: in a salt it's usually smaller, and in an alloy it also counts how the atoms share the space.", "Our own script averages the atoms' charges, and gives any maximum of the density on a bond between two like atoms of a non-metal or metalloid to those atoms.", "The remaining notes are on the crystal's structure and ground state.", "In a crystal of molecules, the gap in r²SCAN+rVV10 was typically 35 to 45% narrower than by G₀W₀ in our tests."], "structure": {"cell": {"a": 5.254, "b": 7.996, "c": 11.089, "alpha": 78.23, "beta": 77.26, "gamma": 90.31}, "sites": [["C", "2i", 0.0307, 0.2768, 0.3428], ["C", "2i", 0.1342, 0.7071, 0.2845], ["C", "2i", 0.2586, 0.1973, 0.2831], ["C", "2i", 0.2724, 0.3728, 0.9498], ["C", "2i", 0.3063, 0.6331, 0.3707], ["C", "2i", 0.2972, 0.9495, 0.8344], ["C", "2i", 0.3408, 0.2314, 0.1499], ["C", "2i", 0.3774, 0.9864, 0.7032], ["C", "2i", 0.4019, 0.0865, 0.354], ["C", "2i", 0.4378, 0.8426, 0.9081], ["H", "2i", 0.072, 0.3247, 0.6718], ["H", "2i", 0.0941, 0.6583, 0.7167], ["H", "2i", 0.1884, 0.6573, 0.1986], ["H", "2i", 0.1311, 0.4579, 0.9157], ["H", "2i", 0.1219, 1.0032, 0.8803], ["H", "2i", 0.1629, 0.8466, 0.2616], ["H", "2i", 0.2691, 0.2546, 0.9152], ["H", "2i", 0.2692, 0.072, 0.6466], ["H", "2i", 0.3476, 0.5864, 0.5541], ["H", "2i", 0.3323, 0.0572, 0.4557], ["H", "2i", 0.374, 0.8167, 1.01], ["H", "2i", 0.467, 0.4356, 0.9151], ["O", "2i", 0.1976, 0.3403, 0.0848], ["O", "2i", 0.5057, 0.5584, 0.3342], ["N", "2i", 0.0203, 0.7277, 0.5374], ["N", "2i", 0.2398, 0.6496, 0.4927]], "relaxed_in": "r²SCAN+rVV10", "starting_structure": "a measured one from the Crystallography Open Database"}, "values": {"mean_charges_e": {"C": 0.3, "H": 0.1, "O": -1.21, "N": -0.84}, "charges_of_unlike_sites_e": {"C1": 0.66, "C2": -0.05, "C3": 0.01, "C4": 0.44, "C5": 1.49, "C6": -0.03, "C7": 0.52, "C8": -0.03, "C9": -0.03, "C10": -0.03, "H1": 0.09, "H2": 0.09, "H3": 0.03, "H4": 0.07, "H5": 0.03, "H6": 0.06, "H7": 0.04, "H8": 0.06, "H9": 0.5, "H10": 0.07, "H11": 0.05, "H12": 0.05, "O1": -1.17, "O2": -1.25, "N1": -0.79, "N2": -0.9}, "mean_basin_volumes_Å3": {"C": 9.5, "H": 5.8, "O": 15.1, "N": 13.4}}, "ground_state": {"method": "r²SCAN+rVV10", "program": "our DFT code", "energy_above_hull_meV_per_atom": 220, "magnetic_order": "none"}, "notes_on_the_results": {"notes": ["The remaining notes are on the crystal's structure and ground state.", "Its volume ends 9% smaller than in the measured structure from which it began. The calculation leaves out thermal and zero-point expansion."]}, "run_times": {"this_property": ["Our DFT code, r²SCAN+rVV10 single point with Bader charges (52 atoms, 96 k-points): 33 s on 16 vCPUs (AMD EPYC)."]}}